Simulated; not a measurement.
{"material": "amorphous In₅₈Ga₂₄Mg₁₈ oxide", "nominal_atomic_percent": {"Ga": 9.96, "In": 24.07, "Mg": 7.47, "O": 58.51}, "how_its_cells_were_made": "The learned potential PET-MAD-S 1.6 cooled 6 melts of about 100 atoms (starting temperature 3200 to 4100 K) at 71 to 680 K/ps, with its pressure corrected to DFT's, to 45% of their starting temperature, and then to 300 K in a few ps. VASP, in r²SCAN+rVV10 without spin, then relaxed each glass's atoms and volume at 0 K. Springs kept the hot anions from pairing. So fast a quench leaves more disorder than a real glass has, and the composition may really crystallise or unmix.", "cell": "Number 1 of 6. One cell's values scatter about the glass's.", "atoms_in_the_cell": {"Ga": 10, "In": 24, "Mg": 7, "O": 58}, "structure": {"method": "A learned potential's quench, last relaxed in r²SCAN+rVV10 by our DFT code.", "cubic_cell_side_angstrom": 10.697, "positions_angstrom": {"Ga": [[0.5, 8.45, 9.46], [9.25, 0.49, 10.24], [1.07, 2.08, 10.48], [2.09, 1.68, 2.71], [9.26, 3.85, 10.29], [6.05, 9.77, 9.46], [7.53, 0.22, 2.19], [8.78, 5.34, 5.94], [10.68, 7.41, 3.69], [0.71, 3.34, 5.43]], "In": [[6.4, 2.05, 8.72], [4.28, 3.39, 3.56], [3.49, 6.82, 9.03], [5.35, 6.47, 3.35], [2.8, 5.97, 5.93], [3.14, 10.49, 9.49], [3.32, 3.04, 8.11], [5.91, 4.97, 6.13], [9.34, 2.48, 7.53], [9.08, 6.69, 0.72], [2.56, 9.03, 4.12], [6.77, 3.21, 1.24], [1.12, 4.8, 2.82], [5.17, 8.35, 6.75], [3.81, 0.85, 5.57], [4.77, 10.25, 1.97], [10.06, 0.02, 4.62], [0.81, 5.02, 8.47], [2.82, 7.62, 1.27], [3.85, 4.38, 0.57], [7.76, 8.36, 4.24], [6.86, 0.8, 5.07], [8.37, 7.33, 8.45], [9.79, 2.34, 2.4]], "Mg": [[8.53, 5.32, 3.24], [1.27, 8.36, 6.86], [6.56, 4.95, 9.01], [8.21, 10.39, 7.56], [10.67, 9.74, 1.64], [0.89, 0.41, 7.25], [6.17, 7.39, 0.68]], "O": [[4.19, 8.16, 2.84], [10.11, 4.34, 6.72], [9.92, 5.55, 9.79], [3.14, 9.8, 0.78], [9.86, 0.57, 8.32], [7.28, 6.96, 2.41], [8.88, 10.42, 1.22], [2.8, 4.67, 9.4], [4.49, 6.52, 0.2], [2.71, 1.88, 9.78], [5.63, 3.65, 10.27], [1.78, 6.64, 7.63], [7.53, 1.57, 6.92], [10.22, 6.18, 2.35], [10.16, 8.07, 7.91], [3.16, 8.13, 5.85], [9.64, 8.96, 3.4], [9.95, 8.46, 0.08], [8.89, 2.2, 0.46], [1.55, 9.61, 8.43], [2.01, 4.06, 6.68], [5.34, 10.28, 5.98], [1.3, 8.42, 2.59], [1.01, 9.79, 5.55], [2.67, 1.27, 7.14], [5.01, 0.58, 9.02], [5.25, 2.2, 4.9], [5.5, 4.56, 2.3], [0.41, 0.4, 0.07], [7.51, 4.55, 4.82], [4.32, 5.16, 4.72], [8.35, 9.95, 5.63], [0.88, 3.03, 1.42], [7.55, 0.32, 9.43], [4.68, 6.27, 7.35], [6.5, 9.95, 3.39], [6.18, 7.28, 5.14], [8.42, 1.28, 3.59], [2.79, 5.53, 1.98], [1.29, 6.3, 4.48], [0.49, 0.75, 2.91], [6.99, 8.84, 8.03], [10.25, 3.84, 3.9], [10.65, 1.72, 5.96], [1.78, 7.36, 10.2], [3.51, 2.51, 1.82], [3.27, 0.28, 3.56], [6.07, 9.3, 0.54], [9.18, 6.74, 4.81], [8.0, 3.5, 8.95], [0.08, 3.12, 9.25], [4.38, 8.75, 8.77], [7.59, 5.74, 7.34], [2.13, 3.02, 4.1], [5.32, 3.58, 7.64], [6.14, 1.33, 1.73], [8.46, 4.47, 1.37], [7.37, 6.54, 10.1]]}}, "density": {"method": "The volume that VASP's r²SCAN+rVV10 gave after the learned potential's quench.", "known_error": "It was 4% from the measured density (root mean square) in 45 oxide glasses and dense films.", "g_per_cm3": 6.17}, "thermal_conductivity": {"method": "Calculated by the harmonic theory of Allen and Feldman, in r²SCAN+rVV10 without spin, by our plane-wave PAW DFT code. That relaxed the cell's atoms again at its volume, to 0.003 eV/Å, and found its force constants by perturbation theory, at 500 eV and Γ. They were interpolated to 4×4×4 wavevectors, with the long-ranged forces of the Born charges. A mode's diffusivity sums its couplings to the others by the heat flux, and we gave that sum's delta function a Gaussian's standard deviation of 1.1 meV, which is four spacings of the lower half of the modes. The modes have Bose–Einstein statistics, and the structure is frozen at every temperature. Anharmonicity, the long free paths of sound waves, any electrons' heat and a film's interfaces are left out.", "known_error": "It usually reads low, and it failed its check on films. For about 55 bulk oxide glasses at room temperature, it gave a median 0.8 of the measured value, and 0.65 to 1.1 for eight in ten. About a quarter of those were measured as diffusivities, which we multiplied by our own heat capacities. For 19 oxide and nitride films the median was 0.8 too, but that range was 0.5 to 1.6, and it predicted the changes between one laboratory's films no better than assuming none. In–Zn and In–Ga–Zn oxides read 0.45 to 0.75, and no oxide of Hf or Zr could be checked. Other temperatures are nearly unchecked, and the cold values can be much lower still, as Si₃N₄'s was at 100 K.", "at_300_k_w_per_m_k": 0.816, "along_x_y_and_z_at_300_k_w_per_m_k": [0.834, 0.787, 0.826], "by_temperature_w_per_m_k": {"100 K": 0.442, "150 K": 0.591, "200 K": 0.694, "250 K": 0.766, "300 K": 0.816, "400 K": 0.876, "500 K": 0.908, "600 K": 0.927}}, "dielectric_response": {"method": "Perturbation theory in r²SCAN+rVV10 by our DFT code, on a shifted 2×2×2 mesh, with the ions' part from the harmonic modes at Γ. One soft mode can dominate that part in a cell.", "known_error": "These weren't themselves checked against measurements. In 356 oxide cells both constants were a median 2% above those of a method in VASP, whose static constant erred by about 25% against measured oxides. That one was 1.6 to 1.8 times too high for five of nine films with much La or Zr, and only 0.4 to 0.6 of the four highest measured constants, those of Nb₂O₅, SrTa₂O₆, LaLuO₃ and a bismuth borate.", "electronic_dielectric_constant": 4.14, "static_dielectric_constant": 15.3, "mean_born_charges_e": {"Ga": 2.92, "In": 3.25, "Mg": 2.11, "O": -2.1}}, "notes_on_the_results": {"remarks": ["1 of the 6 melts showed Bragg peaks at first, and ended amorphous only when cooled again, faster."]}, "run_times": ["r²SCAN+rVV10 relaxation, perturbation theory with a field and Allen–Feldman sums in our DFT code (99 atoms): 554 s on 16 vCPUs (AMD EPYC)."]}